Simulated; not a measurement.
{"formula": "EuVO2(SeO3)2", "space_group": "P-1", "property": "relaxed structure and formation energy", "method": {"name": "r²SCAN", "program": "dft", "known_error": "On oxides and halides in our tests, it missed measured formation enthalpies by 0.07 eV per atom and volumes by 1% on average. Its competing phases and elements may have used any of our builds. Put on one zero, their energies agreed within 0.13 meV per atom in nine of ten, but about one magnetic run in fifty ended in another state."}, "notes": ["The hull is built from a list of measured and predicted phases of these elements, in the same method. Most of those were relaxed by a learned potential and then loosely by DFT, which in a few left the potential's cell as it was.", "In our tests the cohesive energies of 22 transition metals missed by 0.4 eV per atom on average, and a compound carries its elements' errors in proportion.", "A label such as Eu1 counts that element's sites, in the structure's order.", "r²SCAN puts Eu's filled 4f levels too high, which narrows the gap of a compound of divalent Eu or closes it, and its volume can be 5% too small. It also binds trivalent Eu too weakly, by about 0.6 eV for each Eu atom beyond its usual error, in our test against measurement.", "Beside the open 4f shell of trivalent Ce, Eu or Yb, the gap in r²SCAN usually opens at the 4f levels, and was 4 to 8 times too narrow in our tests on five oxides.", "r²SCAN can choose the wrong magnetic order, or give one to a crystal that really has none."], "caution": "Some of these results are doubtful; see the notes after them.", "structure": {"cell": {"a": 6.766, "b": 7.085, "c": 13.534, "alpha": 89.16, "beta": 89.13, "gamma": 89.83}, "sites": [["Eu", "2i", 0.0765, 0.2493, 0.4315], ["Eu", "2i", 0.3765, 0.7536, 0.3631], ["V", "2i", 0.3665, 0.4658, 0.8844], ["V", "2i", 0.3892, 0.9827, 0.8833], ["Se", "2i", 0.0282, 0.2432, 0.1494], ["Se", "2i", 0.1057, 0.2419, 0.6607], ["Se", "2i", 0.2093, 0.7473, 0.0915], ["Se", "2i", 0.4518, 0.7449, 0.638], ["O", "2i", 0.0247, 0.5798, 0.396], ["O", "2i", 0.0251, 0.7545, 0.7302], ["O", "2i", 0.0339, 0.9224, 0.4008], ["O", "2i", 0.1021, 0.564, 0.8944], ["O", "2i", 0.1069, 0.9466, 0.8913], ["O", "2i", 0.2086, 0.7552, 0.2143], ["O", "2i", 0.2918, 0.746, 0.5419], ["O", "2i", 0.3011, 0.2405, 0.5804], ["O", "2i", 0.3038, 0.2507, 0.9259], ["O", "2i", 0.3613, 0.9384, 0.0594], ["O", "2i", 0.3631, 0.5554, 0.068], ["O", "2i", 0.3821, 0.0811, 0.3941], ["O", "2i", 0.3823, 0.4288, 0.3936], ["O", "2i", 0.406, 0.4316, 0.7672], ["O", "2i", 0.4254, 0.0516, 0.7694], ["O", "2i", 0.4338, 0.7499, 0.8818]], "relaxed_in": "r²SCAN", "before_relaxation": {"source": "a measured one from the Crystallography Open Database", "space_group": "P2_1/m", "cell": {"a": 6.738, "b": 7.138, "c": 13.413, "beta": 91.06}, "sites": [["Eu", "2e", 0.0766, 0.25, 0.0696], ["Eu", "2e", 0.6245, 0.25, 0.864], ["V", "4f", 0.3718, 0.0088, 0.6115], ["Se", "2e", 0.0368, 0.25, 0.3521], ["Se", "2e", 0.1057, 0.25, 0.8384], ["Se", "2e", 0.5485, 0.25, 0.1394], ["Se", "2e", 0.7932, 0.25, 0.5902], ["O", "2e", 0.2932, 0.25, 0.5659], ["O", "2e", 0.3001, 0.25, 0.9186], ["O", "2e", 0.5606, 0.25, 0.3796], ["O", "2e", 0.7107, 0.25, 0.0435], ["O", "2e", 0.7869, 0.25, 0.7144], ["O", "2e", 0.9811, 0.25, 0.2307], ["O", "4f", 0.0291, 0.5777, 0.101], ["O", "4f", 0.0956, 0.5633, 0.6056], ["O", "4f", 0.3618, 0.5623, 0.4403], ["O", "4f", 0.3836, 0.0758, 0.1081], ["O", "4f", 0.4113, 0.0633, 0.7293]]}}, "values": {"formation_energy_eV_per_atom": -1.864, "energy_above_hull_meV_per_atom": 0, "cohesive_energy_eV_per_atom": 4.75, "band_gap_eV": 0.3, "gap_is_direct": false, "least_direct_gap_eV": 0.34, "density_g_per_cm3": 5.01, "volume_Å3_per_atom": 13.51, "magnetic_order": "ferromagnetic", "kind_of_order_is_decided_in_this_method": false, "net_moment_μB_per_formula_unit": 6.0, "dimensions_of_bonding": 3, "is_polar": false, "nearest_neighbours_Å": {"V–O": 1.63, "Se–O": 1.66, "Eu–O": 2.3}, "neighbours": {"Eu1 and Eu2": "9 O at 2.30 to 2.72 Å", "V1": "5 O (2 at 1.63 to 1.67 and 3 at 1.92 to 2.07 Å, the nearest two 103° apart) [VO₅ square pyramid; 1 more O at 2.57 Å]", "V2": "6 O (2 at 1.63 to 1.68, 3 at 1.93 to 2.07 and 1 at 2.40 Å, the nearest two 104° apart) [VO₆ octahedron, uneven bonds, angles 72 to 104°]", "Se1, Se2, Se3 and Se4": "3 O at 1.66 to 1.75 Å [SeO₃ trigonal pyramid]", "O1": "1 Se at 1.72 Å and 3 Eu (1 at 2.41, 1 at 2.71 and 1 at 2.72 Å)", "O2 and O6": "1 Se at 1.66 Å and 1 Eu at 2.30 to 2.33 Å", "O3": "1 Se at 1.73 Å and 3 Eu (1 at 2.38, 1 at 2.65 and 1 at 2.66 Å)", "O4, O5 and O11": "1 Se at 1.73 to 1.74 Å and 1 V at 1.92 to 1.95 Å (Se–O–V 124 to 138°)", "O7, O8, O12 and O13": "1 Se at 1.70 to 1.72 Å and 2 Eu at 2.32 to 2.54 Å", "O9 and O16": "2 V (1 at 1.67 to 1.68 and 1 at 2.07 Å) (132 to 157° apart)", "O10": "1 Se at 1.75 Å and 2 V at 1.96 and 2.40 Å", "O14 and O15": "1 V at 1.63 Å and 1 Eu at 2.60 to 2.64 Å"}, "shortest_distances_of_other_pairs_Å": {"V–V": 3.43}, "lowest_mixture_of_other_formulas": [{"formula": "Eu2(SeO3)3", "space_group": "P-1", "share_of_atoms": 0.467, "formation_energy_eV_per_atom": -1.774, "structure_is_by_analogy": true}, {"formula": "V2O3(SeO3)2", "space_group": "P2_1/c", "share_of_atoms": 0.433, "formation_energy_eV_per_atom": -1.676, "structure_is_from": "the Materials Project"}, {"formula": "EuVO4", "space_group": "I4_1/amd", "share_of_atoms": 0.1, "formation_energy_eV_per_atom": -2.981, "structure_is_from": "the Materials Project"}], "energy_above_that_mixture_meV_per_atom": -12}, "measured": ["Measured at an unlisted temperature, in space group P2_1/m: a = 6.738 Å, b = 7.138 Å, c = 13.413 Å and β = 91.06° (Li et al., Dalton Transactions, 2010; COD 7026891). The relaxed volume is 0.6% larger. The relaxed crystal is less symmetric than the measured one: its cell's shape differs by strains of up to 1.2%, and its atoms are displaced by up to 0.23 Å.", "Measured on EuVSe2O8 (P21/m): volume 13.44 Å³/atom (293 K, diffraction)."], "notes_on_the_results": {"notes": ["DFT reaches this structure both by itself and after a learned potential has taken the relaxation's first steps. No distortion of lower symmetry was looked for, except any that an order of spins or orbitals brings, so the crystal may be unstable against one.", "The crystal's relaxation began in space group P2_1/m with 48 atoms in the primitive cell, and didn't keep that symmetry.", "Through its 9 O, Eu1 shares faces with 1 Eu and 1 Se, edges with 4 Eu and 1 Se, and corners with 1 Eu and 4 Se. Through its 9 O, Eu2 shares a face with 1 Eu, edges with 2 Eu and 1 Se, and corners with 1 Eu, 2 V and 5 Se. Through its 5 O, V1 shares corners with 1 Eu, 2 V (V–O–V 132 to 157°) and 2 Se. Through its 6 O, V2 shares an edge with 1 V, and corners with 1 Eu, 2 V (V–O–V 132 to 157°) and 3 Se. Through its 3 O, each Se shares a face with 0 to 1 Eu, an edge with 0 to 1 Eu, and corners with 1 to 4 Eu and 0 to 3 V.", "The strongest bonds, judged by their lengths, form a three-dimensional network, which would be layers without the V–O bonds of 2.40 Å or more.", "The formation energy is relative to distorted bcc Eu (antiferromagnetic in r²SCAN), bcc V, trigonal Se and O₂ molecules.", "Another structure of this formula, a measured one (COD 7026891) in space group P2_1/m, lies 10 meV per atom above the crystal.", "Its Eu has a moment of about 6 μB, which marks it as trivalent, or nearly so. The real trivalent ion has no moment in its ground state, since its orbital moment, which is left out here, cancels its spin. r²SCAN also puts its one empty majority-spin 4f level at or just above the Fermi level, which closes any real gap or makes it far too narrow.", "The magnetic order is undecided, since an order that lay near or below parallel spins in rougher runs has no final run on this structure.", "The band gap is indirect, from the zone-boundary point k = (0, 0, 0.5) to the zone-boundary point k = (0.5, 0.5, 0). Both edges of the gap belong to the majority spin. The least direct gap within one spin lies at a point near k = (−0.17, 0.01, 0.4). Here k is in the reciprocal axes of the conventional cell."]}, "run_times": {"relaxation_and_ground_state": ["The learned potential PET-OMat, first guess at the structure, which DFT may not use (48 atoms): 14 s on 4 vCPUs (AMD EPYC).", "r²SCAN single point, 26 runs (spin-polarised): from 92 s (48 atoms, 36 k-points, light settings) to 6.7 min (96 atoms, 24 k-points, light settings) on 16 vCPUs, summing to 91 min.", "r²SCAN relaxation, 2 runs (48 atoms, spin-polarised): 4.8 min (18 k-points, 10 steps) and 26 min (64 k-points, 18 steps) on 16 vCPUs (AMD EPYC).", "r²SCAN single point, 13 runs (spin-polarised): from 53 s (96 atoms, 20 k-points, light settings) to 4.5 min (96 atoms, 32 k-points) on 16 vCPUs, summing to 26 min.", "r²SCAN relaxation (96 atoms, 20 k-points, spin-polarised, 13 steps): 4.5 min on 16 vCPUs (AMD EPYC).", "r²SCAN single point with band energies, 2 runs (48 atoms, 64 k-points, spin-polarised): 2.0 min (bands at 52 k-points) and 3.3 min (bands at 139 k-points) on 16 vCPUs (AMD EPYC).", "Together these used 42 vCPU-hours."]}}